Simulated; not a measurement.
{"material": "amorphous Zn₅₅Sn₃₀In₁₅ oxide", "family": "amorphous oxide semiconductors", "design": {"base": "Zn", "second": "Sn", "second_percent": 30, "third": "In", "third_percent": 15, "fourth": null, "fourth_percent": 0}, "nominal_atomic_percent": {"In": 6.32, "O": 57.89, "Sn": 12.63, "Zn": 23.16}, "method": "One cell of this glass, which learned potentials quenched from the melt and DFT then relaxed. One cell's values scatter about the glass's. Springs kept the hot anions from pairing. So fast a quench leaves more disorder than a real glass has, and the composition may really crystallise or unmix. VASP then calculated the cells in r²SCAN+rVV10 at one k-point, without spin. A cell counts as relaxed if no force is over 0.15 eV/Å. A learned potential proposes how the ions follow a strain or a field, and directions in which it slides are pinned. That can leave one cell's modulus a fifth too high. The moduli are Voigt's averages, an upper bound. Neighbours are counted within 1.32 times the cation's usual distance to its three nearest anions, and their means are over the cations. The mean bond length averages each kind of bond's median. The formation energy is from the elements' crystals and molecules, whose runs had their own cutoff and k-meshes, with no correction. The electrons' responses are plain r²SCAN's. ε∞ is from our DFT code, by perturbation theory on a 3×3×3 mesh, with the cells as VASP had relaxed them. The ions' part of κ is VASP's, with Born charges from a finite field at one k-point. The spectrum is VASP's, of independent electrons on a 3×3×3 mesh, with the empty bands raised by HSE06's shift. Tauc's line is fitted where α is 30,000 to 200,000 per cm, and no gap is given where it ends well below the cells' lowest transitions. The index is at 633 nm, from our DFT code's ε∞, with that spectrum's dispersion.", "check_against_measurements": {"summary": "Against measurements on dense films and bulk glasses of oxides and oxynitrides, this method's mean error, and its root-mean-square error in a change, were: density 1% low and 5% (45 cases); Young's modulus 18% low and 21% (29 cases); index 1% high and 3% (34 cases); dielectric constant κ 3% low and 37% (76 cases); Tauc gap 13% low and 23% (31 cases, and 1 with no value). Over amorphous materials of all sorts, they were 1% high and 2% for 50 bond lengths, and 1% high and 13% for 53 coordination numbers. No formation energy or thermal conductivity was compared. Those cases had ε∞ from VASP's finite field at one k-point, so the index and κ with our DFT code's ε∞ haven't been compared with measurements.", "properties": {"density": {"bar": "met", "least_change_taken_as_resolved": "12%"}, "Young's modulus": {"bar": "missed, with an error in a change of 21% (23% among films), against a bar of 11% and 64% for predicting no change", "least_change_taken_as_resolved": "26%"}, "refractive index": {"bar": "missed, with an error in a change of 4.1% among films, against a bar of 3.5% and 19% for predicting no change", "least_change_taken_as_resolved": "7%"}, "dielectric constant κ": {"bar": "missed, with an error in a change of 37% (45% among films), against a bar of 15% and 90% for predicting no change", "least_change_taken_as_resolved": "57%"}, "mean bond length": {"bar": "missed, with an error in a change of 2.7% among films, against a bar of 2% and 22% for predicting no change", "least_change_taken_as_resolved": "4%"}, "mean coordination number": {"bar": "missed, with an error in a change of 13% (15% among films), against a bar of 10% and 69% for predicting no change", "least_change_taken_as_resolved": "17%"}}}, "atoms_in_the_cell": {"In": 6, "O": 55, "Sn": 12, "Zn": 22}, "density_g_per_cm3": 6.07, "youngs_modulus_gpa": 102.734, "mean_coordination": 4.95, "mean_bond_length_angstrom": 2.044, "formation_energy_ev_per_atom": -1.652, "static_dielectric_constant": 13.536, "refractive_index": 2.137, "bulk_modulus_gpa": 103.335, "shear_modulus_gpa": 38.497, "electronic_dielectric_constant": 4.277, "hse06_gap_between_levels_at_gamma_ev": 2.232, "failures": [], "structure_from_the_learned_potential": {"cubic_cell_side_angstrom": 10.692, "positions_angstrom": {"In": [[1.152, 4.083, 1.168], [8.243, 10.02, 2.258], [7.534, 1.902, 4.075], [4.701, 0.512, 3.855], [3.169, 6.118, 6.143], [9.42, 4.213, 9.745]], "O": [[0.561, 4.319, 8.411], [9.087, 8.776, 6.849], [8.852, 0.399, 0.308], [2.356, 7.674, 9.995], [8.825, 5.354, 8.014], [7.946, 7.987, 9.498], [5.865, 6.268, 9.126], [0.331, 8.789, 4.856], [3.073, 10.406, 4.95], [10.685, 9.842, 8.921], [9.261, 0.983, 3.114], [9.987, 3.309, 5.7], [0.547, 6.972, 7.484], [8.167, 0.57, 5.618], [2.725, 2.6, 6.015], [1.379, 5.132, 5.27], [9.263, 5.826, 5.217], [5.622, 2.078, 4.82], [4.812, 7.13, 1.348], [4.047, 1.387, 0.42], [4.14, 4.503, 5.156], [6.537, 4.137, 6.529], [6.293, 0.913, 9.899], [6.4, 9.427, 7.385], [4.63, 3.398, 8.521], [9.824, 3.539, 0.995], [7.41, 3.51, 9.77], [2.843, 4.913, 2.674], [1.678, 7.838, 2.157], [6.077, 6.111, 3.529], [2.067, 1.556, 8.471], [4.079, 7.744, 7.115], [2.972, 5.392, 8.056], [10.511, 6.01, 2.932], [6.637, 9.01, 1.28], [1.145, 0.014, 2.76], [3.321, 2.082, 3.116], [4.504, 0.996, 7.078], [0.416, 0.442, 6.194], [0.759, 3.286, 3.178], [9.58, 2.01, 8.606], [1.09, 1.784, 0.511], [7.931, 3.864, 3.638], [4.811, 9.294, 9.875], [3.051, 7.467, 4.533], [10.672, 5.916, 10.584], [5.691, 9.348, 4.476], [5.116, 4.311, 0.639], [2.213, 9.538, 7.408], [6.417, 0.706, 2.461], [8.18, 8.639, 3.872], [3.805, 9.991, 2.011], [9.593, 8.694, 1.246], [2.449, 4.606, 10.37], [7.064, 7.183, 6.145]], "Sn": [[4.8, 5.337, 2.241], [1.445, 6.096, 9.205], [9.818, 4.318, 3.852], [10.438, 5.048, 6.711], [5.382, 10.569, 0.742], [9.225, 9.31, 10.106], [2.506, 0.944, 1.656], [2.488, 0.722, 6.699], [7.443, 9.297, 5.706], [4.889, 2.977, 6.48], [0.339, 9.053, 6.928], [2.505, 3.559, 4.275]], "Zn": [[8.027, 1.647, 9.643], [9.708, 7.474, 4.244], [1.971, 9.123, 3.676], [2.523, 3.382, 8.637], [7.038, 5.429, 5.134], [5.88, 7.533, 7.654], [10.643, 0.178, 4.295], [3.341, 8.665, 8.707], [0.468, 1.098, 9.318], [6.082, 8.002, 3.021], [3.177, 8.09, 1.032], [4.115, 8.825, 5.549], [5.467, 0.008, 8.384], [4.344, 5.169, 9.638], [1.744, 6.427, 3.522], [0.053, 7.201, 1.326], [8.406, 7.198, 7.732], [5.404, 2.712, 10.266], [6.851, 4.675, 8.328], [6.142, 7.692, 10.48], [10.032, 1.654, 1.456], [9.533, 1.632, 6.69]]}}, "structure_relaxed_by_dft": {"cubic_cell_side_angstrom": 10.663, "positions_angstrom": {"In": [[1.151, 4.094, 1.174], [8.224, 9.996, 2.25], [7.507, 1.899, 4.076], [4.679, 0.514, 3.839], [3.17, 6.106, 6.118], [9.404, 4.186, 9.715]], "O": [[0.569, 4.292, 8.373], [9.061, 8.768, 6.845], [8.84, 0.397, 0.319], [2.308, 7.669, 9.956], [8.809, 5.327, 7.984], [7.926, 7.949, 9.482], [5.854, 6.232, 9.118], [0.338, 8.758, 4.829], [3.043, 10.389, 4.923], [0.005, 9.809, 8.904], [9.226, 0.987, 3.128], [9.948, 3.295, 5.666], [0.55, 6.949, 7.443], [8.114, 0.581, 5.634], [2.703, 2.605, 5.999], [1.379, 5.127, 5.257], [9.231, 5.809, 5.187], [5.589, 2.092, 4.783], [4.785, 7.082, 1.32], [4.033, 1.372, 0.402], [4.137, 4.494, 5.122], [6.545, 4.103, 6.501], [6.284, 0.887, 9.878], [6.39, 9.396, 7.404], [4.639, 3.382, 8.493], [9.786, 3.553, 1.022], [7.398, 3.496, 9.748], [2.818, 4.904, 2.657], [1.674, 7.822, 2.141], [6.075, 6.101, 3.523], [2.078, 1.539, 8.456], [4.068, 7.725, 7.098], [2.984, 5.373, 8.026], [10.481, 5.985, 2.904], [6.613, 8.971, 1.299], [1.116, 0.019, 2.708], [3.296, 2.079, 3.099], [4.496, 0.991, 7.031], [0.41, 0.442, 6.169], [0.746, 3.258, 3.175], [9.561, 2.018, 8.59], [1.088, 1.819, 0.5], [7.878, 3.859, 3.616], [4.778, 9.253, 9.873], [3.072, 7.448, 4.504], [10.639, 5.888, 10.535], [5.674, 9.342, 4.486], [5.127, 4.265, 0.674], [2.213, 9.513, 7.381], [6.393, 0.709, 2.443], [8.149, 8.626, 3.866], [3.784, 9.962, 2.019], [9.556, 8.659, 1.242], [2.452, 4.599, 10.343], [7.042, 7.166, 6.141]], "Sn": [[4.788, 5.319, 2.253], [1.448, 6.071, 9.162], [9.767, 4.299, 3.807], [10.409, 5.028, 6.676], [5.368, 10.529, 0.748], [9.198, 9.282, 10.074], [2.495, 0.95, 1.632], [2.475, 0.727, 6.675], [7.415, 9.277, 5.712], [4.877, 2.978, 6.453], [0.342, 9.025, 6.898], [2.484, 3.553, 4.258]], "Zn": [[8.01, 1.635, 9.627], [9.674, 7.454, 4.214], [1.976, 9.107, 3.641], [2.532, 3.366, 8.613], [7.029, 5.414, 5.122], [5.858, 7.507, 7.663], [10.629, 0.182, 4.272], [3.332, 8.648, 8.687], [0.474, 1.092, 9.306], [6.097, 7.989, 3.047], [3.17, 8.073, 1.008], [4.091, 8.819, 5.543], [5.433, 0.017, 8.362], [4.339, 5.146, 9.65], [1.73, 6.427, 3.519], [0.055, 7.178, 1.303], [8.392, 7.173, 7.711], [5.408, 2.694, 10.245], [6.832, 4.653, 8.304], [6.138, 7.653, 10.473], [10.011, 1.665, 1.476], [9.501, 1.634, 6.677]]}}, "run_times": ["r²SCAN response to a field in our DFT code, 4 runs (95 to 100 atoms): 29 to 37 s each on one H100."]}